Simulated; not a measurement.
{"reaction": "MgH2 → MgH + H", "what": "Loss of H from magnesium dihydride as a radical, in the gas", "about": "Each species is calculated as one uncharged molecule in vacuum, in its lowest form found, whatever its form in a real solid, liquid or vapour. Molecules are chosen to fill series, and some have never been made.", "series": ["Loss of H from MH2 as a radical, in the gas", "Loss of X from MgX2 as a radical, in the gas", "Loss of H from MgHZ as a radical, in the gas"], "method": {"program": "The DFT code, in Gaussian basis sets, with all electrons and scalar relativity (X2C).", "structures": "Shapes, conformers and spins were searched with the learned potential OrbMol-v2. The lowest few of each spin were then relaxed in PBE0-D3(BJ), which also gave the harmonic vibrations. That used x2c-TZVPPall on C and H, and the energies' basis on other atoms.", "energies": "Single points on those structures, each with a search for lower electronic states, in x2c-TZVPPall (quadruple zeta from K on) with added diffuse functions, and with no counterpoise correction. Open shells are unrestricted, and so is a singlet where that lowers it. Each species has the spin that is lowest in ωB97M-V, which is the main method. ωB97M(2) is a double hybrid.", "CCSD(T)": "On restricted Hartree–Fock orbitals, in x2c-TZVPPall, plus MP2's change on going to x2c-QZVPPall with added diffuse functions. Hf to Hg instead have cc-pwCVTZ-PP and cc-pwCVQZ-PP, with core potentials. The valence is correlated, with any shells just under it, and the rest is frozen. It isn't extrapolated to a complete basis.", "thermal_terms": "An ideal gas at 1 bar, of rigid rotors with PBE0-D3(BJ)'s unscaled harmonic vibrations. The entropy of modes under about 100 cm⁻¹ is damped by Grimme's formula. Only one conformer counts, so entropies and free energies of floppy molecules are rough. All the methods share these terms, and the spin–orbit shift.", "charges_and_bond_orders": "Intrinsic charges and spin populations come from the DFT code's own form of intrinsic atomic orbitals, and bond orders are Wiberg–Mayer indices in similar orbitals.", "spin_orbit_coupling": "Only degenerate radicals' first-order lowering is counted, from their PBE0 orbitals, or for a free atom from the DFT code's built-in PBE atom."}, "check_against_measurements": "This reaction counts as unchecked, as the check had too few cases like it. On 36 measured main-group bond enthalpies (nearly all to H, halogens or alkyls, and none of them to Ga or In), ωB97M-V is off by a mean of 10 kJ/mol (3.1%), and passes the marks that were set beforehand.", "check_of_the_search": "Of 139 random reactions that were searched again, with 2.5 times the effort and other random starts, 0 of 263 species and 2 of 32 saddles came out over 4 kJ/mol lower. The largest fall in a barrier was 41 kJ/mol (13%). The reaction enthalpies moved by a mean of 0.1 kJ/mol (0.04%). That leaves out 1 whose repeat hadn't ended.", "products_less_reactants": {"enthalpy_at_298_K_kJ_per_mol": {"ωB97M-V": 302.2, "PBE0-D3(BJ)": 275.4, "r²SCAN-D4": 280.9, "ωB97M(2)": 291.0, "CCSD(T)": 296.5}, "agreement": "The 5 values agree on its sign. They span 27 kJ/mol, or 9% of ωB97M-V's.", "its_parts_kJ_per_mol": {"ωB97M-V electronic energy": 313.3, "spin–orbit shift": 0.0, "PBE0-D3(BJ) zero-point energy": -16.0, "heating to 298 K": 4.8}, "PBE0-D3(BJ)_entropy_at_298_K_J_per_mol_K": 113, "ωB97M-V_Gibbs_energy_at_1_bar_kJ_per_mol": {"298 K": 268, "500 K": 245, "700 K": 222}, "D3(BJ)_dispersion's_part_of_PBE0's_value_kJ_per_mol": 0.5}, "the_broken_bond_in_PBE0-D3(BJ)": {"ligand": "H", "distances_Å": {"Mg–H": 1.705}, "bond_order": 0.5, "relaxed_force_constant_N_per_m": 149, "ligand's_intrinsic_charge_e": -0.61, "ligand's_Bader_charge_e": -0.77, "electronic_energy_to_part_the_unrelaxed_fragments_kJ_per_mol": 286, "their_relaxation_afterwards_kJ_per_mol": {"the rest": -1, "the ligand": 0}}, "ceilings_on_the_rate": {"method": "A rough ceiling, as no path was searched: the equilibrium constant, times the rate at which the two products would rejoin if every collision of hard spheres 5 Å across did so, and at most kT/h. A barrier to rejoining, a change of spin or the need to line up makes the real rate lower, perhaps by powers of ten. It's the forward rate alone, in the high-pressure limit, so a small molecule at a reactor's pressure can be far slower, and a surface far faster. The rates aren't checked against measurements, and an error of 10 kJ/mol changes one 8-fold at 300 °C. The methods share their entropies, whose error can be tenfold too, and isn't in the spread.", "200 °C": {"log10_of_the_rate_per_s": {"ωB97M-V": -16.8, "PBE0-D3(BJ)": -13.9, "r²SCAN-D4": -14.5, "ωB97M(2)": -15.6, "CCSD(T)": -16.2}, "spread_across_methods_in_powers_of_ten": 3.0, "in_ωB97M-V": {"set_by": "the products' parting", "ΔH_kJ_per_mol": 303, "log10_of_the_prefactor_of_exp(−ΔH/RT)_per_s": 16.7}}, "300 °C": {"log10_of_the_rate_per_s": {"ωB97M-V": -11.0, "PBE0-D3(BJ)": -8.6, "r²SCAN-D4": -9.1, "ωB97M(2)": -10.0, "CCSD(T)": -10.5}, "spread_across_methods_in_powers_of_ten": 2.4, "in_ωB97M-V": {"set_by": "the products' parting", "ΔH_kJ_per_mol": 304, "log10_of_the_prefactor_of_exp(−ΔH/RT)_per_s": 16.7}}, "400 °C": {"log10_of_the_rate_per_s": {"ωB97M-V": -6.9, "PBE0-D3(BJ)": -4.8, "r²SCAN-D4": -5.3, "ωB97M(2)": -6.1, "CCSD(T)": -6.5}, "spread_across_methods_in_powers_of_ten": 2.1, "in_ωB97M-V": {"set_by": "the products' parting", "ΔH_kJ_per_mol": 304, "log10_of_the_prefactor_of_exp(−ΔH/RT)_per_s": 16.7}}}, "species": [{"species": "MgH2", "name": "magnesium dihydride", "formula": "H2Mg", "spin": "singlet", "starts_relaxed": {"by the learned potential": 8, "by DFT, until clearly higher": 3}, "in_PBE0-D3(BJ)": {"bonds_to_the_centre": [{"ligand": "H", "count": 2, "distances_Å": {"Mg–H": 1.705}, "bond_order": 0.5, "relaxed_force_constant_N_per_m": 149, "ligand's_intrinsic_charge_e": -0.61}], "angles_degrees": {"H–Mg–H": [180]}, "centre's_charge_e": {"intrinsic": 1.23, "Bader": 1.53}, "dipole_moment_D": 0.0, "highest_filled_level_eV": -7.2, "orbital_gap_eV": 6.53, "zero_point_energy_kJ_per_mol": 24.7, "entropy_at_298_K_J_per_mol_K": 195, "strongest_harmonic_infrared_bands_[cm⁻¹,km/mol]": [[448, 922], [1628, 436]], "atoms_Å": "Mg 0.000 0.000 0.000; H -1.460 0.300 0.828; H 1.460 -0.301 -0.828"}}, {"species": "MgH", "name": "magnesium monohydride", "formula": "HMg", "spin": "doublet", "⟨S²⟩_in_ωB97M-V": 0.754, "starts_relaxed": {"by the learned potential": 8, "by DFT, until clearly higher": 1}, "in_PBE0-D3(BJ)": {"bonds_to_the_centre": [{"ligand": "H", "count": 1, "distances_Å": {"Mg–H": 1.744}, "bond_order": 0.54, "relaxed_force_constant_N_per_m": 121, "ligand's_intrinsic_charge_e": -0.66}], "centre's_charge_e": {"intrinsic": 0.66, "Bader": 0.72}, "centre's_intrinsic_spin_population": 0.67, "dipole_moment_D": 1.3, "highest_filled_level_eV": -4.93, "orbital_gap_eV": 2.83, "zero_point_energy_kJ_per_mol": 8.7, "entropy_at_298_K_J_per_mol_K": 193, "strongest_harmonic_infrared_bands_[cm⁻¹,km/mol]": [[1459, 269]], "atoms_Å": "Mg 0.000 0.000 0.000; H -1.500 0.304 0.835"}}, {"species": "H", "name": "hydrogen atom", "formula": "H", "smiles": "[H]", "spin": "doublet", "⟨S²⟩_in_ωB97M-V": 0.75}], "run_times": ["search over shapes, conformers and spins, with the learned potential OrbMol-v2, 2 runs (2 to 3 atoms): 12 to 16 s each on 4 vCPUs (AMD EPYC).", "PBE0-D3(BJ) relaxations and vibrations, in the DFT code, 3 runs (1 to 3 atoms): 4 to 17 s each on 4 vCPUs (AMD EPYC, Intel Xeon).", "single points in four functionals, with PBE0's charges and bond orders, in the DFT code, 3 runs (1 to 3 atoms): 7 to 16 s each on 4 vCPUs (AMD EPYC, Intel Xeon).", "CCSD(T) in a triple-zeta basis, and MP2 in a quadruple-zeta one, in the DFT code, 3 runs (1 to 3 atoms): 2 to 8 s each on 4 vCPUs (AMD EPYC).", "PBE0-D3(BJ) single points of the two unrelaxed fragments, in the DFT code (2 atoms): 6 s on 4 vCPUs (AMD EPYC)."]}